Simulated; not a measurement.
{"title": "InCH₃(g) → InCH₃*, on Si(001)-2×1, with its top layer of Ge", "sort": "adsorption of a growth species", "process": "epitaxy on Si from the vapour, or its doping, pretreatment or contamination", "equation": "InCH₃(g) → InCH₃*", "surface": "Si(001)-2×1, with its top layer of Ge: rows of dimers, eight to a cell. It is clean. In the equation, * marks a group on the surface.", "molecules": ["monomethylindium"], "series": [{"series": "adsorption of a growth species, as the reaction changes (crystal: Si; face: (001)-2×1; cover: none; top layers: with its top layer of Ge)", "what_changes": "the reaction", "here": "InCH₃(g) → InCH₃*"}, {"series": "adsorption of a growth species, as the top layers change (reaction: InCH₃(g) → InCH₃*; crystal: Si; face: (001)-2×1; cover: none)", "what_changes": "the top layers", "here": "with its top layer of Ge"}], "method": {"slab": "The slab has 7 atomic layers, and was built at the bulk's r²SCAN+rVV10 lattice constants. Its lowest two layers are held, as is the underside's ending of H. The top's reconstruction and cover were chosen, and weren't tested against others. For this record DFT relaxed all but the 64 held atoms of the slab's 144 (Ge₁₆Si₉₆H₃₂), in a periodic cell of 15.37 by 15.37 Å at 90° (2.36 nm²) that is 27.5 Å high. Any DFT that went into making the slab beforehand, as for its lattice constants, was done in our DFT code, another plane-wave PAW code.", "dft": "Plane-wave PAW DFT in VASP 6.6.1, with a cutoff of 500 eV, the single k-point (0.25, 0.25), Gaussian smearing of 0.02 eV and a dipole correction. Each gas is one molecule in a box, at the same cutoff. The PAW datasets are VASP's C_GW_new, Ge_d, H_GW, In_d and Si, whose projectors are applied in real space on slabs. Structures were converged on r²SCAN+rVV10's own forces, to 0.03 eV/Å unless a doubt says otherwise, by our optimiser, in which a learned potential only chooses the next point. Each energy is then a single point from a fresh start, with its total moment held at a whole number. Where a closed shell on a slab had orbitals that polarise easily, or a narrow gap, a start with opposed moments was tried too, and a triplet if that won, if the gap was narrow or, in r²SCAN+rVV10, if one atom had filled and empty levels close together. A molecule with a small gap was tried at other total moments. Other methods began from r²SCAN+rVV10's moments, and on a slab kept an open shell's total. The lowest state is given, and that search can miss a lower one. The values in HSE06-D3(BJ), rev-vdW-DF2 and RPBE are such single points on r²SCAN+rVV10's structures, and not those methods' own minima or saddles. RPBE has no dispersion term, so can put a state that dispersion binds, as it does a large adsorbed molecule, far too high. Short launches in RPBE start each run, seed its spins, and print the charges of r²SCAN+rVV10's orbitals, which they then hold still. Their energies and forces, of which VASP can warn, aren't used.", "search": "Where a state's sites or forms were searched, that was done with the potential PET-MAD (PET-MAD-S 1.6, learned from r²SCAN without spin), with D3(BJ) added. DFT relaxed the lowest few, and its lowest is given, passing over any that were seen to have split or swapped atoms. A lower form may exist."}, "known_errors": ["This sort of step hasn't been checked against measurements. Where 17 of our saddles' energies from the gas were set against experiments, mostly for small molecules on silicon and metals, r²SCAN+rVV10 was off by 0.38 eV on average (70% of their mean size), and too low in 16. On the same structures the error was 0.30 eV (55%) in rev-vdW-DF2, 0.28 eV (51%) in RPBE. These checks, and any counts of repeated searches, are from calculations in our DFT code, another code. On our DFT code's structures for 81 cases, VASP's barriers and energies differed from that code's by a mean 0.016 eV in r²SCAN+rVV10 (1.4% of their mean size), by 0.009 eV or less in HSE06-D3(BJ) and RPBE (under 1%), and by 0.031 eV in rev-vdW-DF2 (3%). In the 38 quickest of 64 cases that were repeated whole, r²SCAN+rVV10's values differed by a median 0.013 eV (1%). But three of those searches ended with another path or site, and had values up to fourfold, or 1.5 eV, apart.", "In our DFT code, a finer k-mesh moved barriers and reaction energies by under 0.01 eV on average (under 1%), and by 0.17 eV at most.", "Energies are electronic ones, extrapolated to no smearing, with no zero-point, thermal or entropy terms and no spin–orbit coupling. They hold for this slab and coverage, and the slab's size wasn't varied for this case."], "values": [{"quantity": "adsorption energy", "definition": "The energy with the molecule in the lowest place that was found, less that of the surface and the molecule apart, so it's negative where it binds. No path from the gas was calculated.", "eV": {"r²SCAN+rVV10": -2.16, "HSE06-D3(BJ)": -2.14, "rev-vdW-DF2": -1.82, "RPBE": -1.17}, "agreement": "The slab's 3 methods with dispersion agree on the sign, and span 0.34 eV, or 16% of r²SCAN+rVV10's value. RPBE, without dispersion, has the same sign as r²SCAN+rVV10."}], "notes": ["HSE06-D3(BJ)'s exact exchange is on VASP's coarser grid (PRECFOCK = Fast). "], "states": {"about": "All of these are r²SCAN+rVV10's, unless a key names another method. An atom's number is its place in the cell, and a bonded neighbour is any atom within about 1.3 times the sum of the covalent radii, which at a saddle can be a mere contact. A slab's gap and edges are those of the whole thin slab at its k-points, surface states and underside included, so they aren't the material's own. Those points omit Γ, so they can overstate even the slab's gap, and serve only to compare states. Where a molecule has no bound empty level, its LUMO is a state of its box. The dipole is the whole cell's, and is positive where its positive end is on top. Bader's charges are left out where their basins were doubtful, and on a slab with covalent bonds between like atoms, where their signs can mislead. Hirshfeld's are on another scale, and are usually several times smaller. ", "each": [{"state": "the surface", "formula": "Ge₁₆Si₉₆H₃₂", "forms_relaxed_by_dft": 2, "gap_eV": {"r²SCAN+rVV10": 0.88, "HSE06-D3(BJ)": 1.27}, "band_edges_from_the_vacuum_eV": {"r²SCAN+rVV10": {"highest_filled": -5.35, "lowest_empty": -4.47}, "HSE06-D3(BJ)": {"highest_filled": -5.49, "lowest_empty": -4.22}}, "dipole_e_Å": -0.06}, {"state": "InCH₃ in the gas", "formula": "InCH₃", "bonded_neighbours_Å": {"In1": "C2 2.24", "C2": "H4 1.10, H5 1.10, H3 1.10, In1 2.24"}, "hirshfeld_charges_e": {"In1": 0.27, "C2": -0.3}, "homo_lumo_gap_eV": {"r²SCAN+rVV10": 2.74, "HSE06-D3(BJ)": 3.21}}, {"state": "InCH₃ on the surface", "formula": "InGe₁₆Si₉₆CH₃₅", "forms_relaxed_by_dft": 8, "bonded_neighbours_Å": {"In145": "C146 2.16, Ge16 2.62, Ge12 2.86, Si28 3.15", "C146": "H148 1.09, H149 1.09, H147 1.09, In145 2.16"}, "hirshfeld_charges_e": {"In145": 0.38, "C146": -0.23}, "gap_eV": {"r²SCAN+rVV10": 0.85, "HSE06-D3(BJ)": 1.21}, "band_edges_from_the_vacuum_eV": {"r²SCAN+rVV10": {"highest_filled": -5.07, "lowest_empty": -4.22}, "HSE06-D3(BJ)": {"highest_filled": -5.19, "lowest_empty": -3.98}}, "dipole_e_Å": 0.25, "positions_Å": "Ge12 10.97 7.78 15.21; Ge16 10.79 11.47 14.96; Si28 11.39 9.57 13.60; In145 12.13 9.97 16.63; C146 13.82 9.18 17.73; H147 14.41 8.59 17.02; H148 14.43 9.99 18.14; H149 13.46 8.53 18.53"}]}, "run_times": ["relaxations with the learned potential PET-MAD and D3(BJ) (149 atoms): 901 s on 8 vCPUs (AMD EPYC).", "r²SCAN+rVV10 relaxation in VASP, with the learned potential PET-MAD choosing the steps, 10 runs (144 to 149 atoms): 1,075 to 4,582 s each on 32 vCPUs (AMD EPYC, Intel Xeon).", "r²SCAN+rVV10 single point in VASP, after a rough start in RPBE, 10 runs (144 to 149 atoms): 1,699 to 9,275 s each on 32 vCPUs (AMD EPYC, Intel Xeon).", "rev-vdW-DF2 single point in VASP, after a rough start in RPBE, 2 runs (144 to 149 atoms): 1,796 to 2,373 s each on 16 vCPUs (AMD EPYC).", "RPBE single point in VASP, after a rough start in RPBE, 2 runs (144 to 149 atoms): 768 to 1,166 s each on 16 vCPUs (AMD EPYC).", "HSE06-D3(BJ) single point in VASP, after a rough start in RPBE, 2 runs (144 to 149 atoms): 1,913 to 1,923 s each on 32 vCPUs (AMD EPYC, Intel Xeon).", "r²SCAN+rVV10 relaxation of a molecule in VASP, with the learned potential PET-MAD choosing the steps (5 atoms): 297 s on 8 vCPUs (Intel Xeon).", "r²SCAN+rVV10 single point of a molecule in VASP, after a rough start in RPBE (5 atoms): 162 s on 8 vCPUs (AMD EPYC).", "rev-vdW-DF2 single point of a molecule in VASP, after a rough start in RPBE (5 atoms): 130 s on 8 vCPUs (AMD EPYC).", "RPBE single point of a molecule in VASP, after a rough start in RPBE (5 atoms): 64 s on 8 vCPUs (AMD EPYC).", "HSE06-D3(BJ) single point of a molecule in VASP, after a rough start in RPBE (5 atoms): 86 s on 8 vCPUs (AMD EPYC)."]}